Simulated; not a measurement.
{"formula": "Ca2CoSi", "space_group": "Fmm2", "property": "plasma frequency and Fermi velocity", "method": {"name": "r²SCAN+rVV10", "program": "The DFT code and BoltzTraP2 26.3.1", "known_error": "In our tests on 28 metals, its plasma frequencies missed the measured ones by 13% in the median and were mostly too high, most of all in the magnets Fe and FeSn, at 1.7 and 2.6 times the measured."}, "notes": ["BoltzTraP2 interpolated the bands from 278 irreducible k-points. The sums over the Fermi surface are at 300 K, without spin–orbit coupling. The plasma frequency is Drude's, unscreened. All electrons are taken to have one mean free path λ, which isn't calculated. Correlations that make electrons heavier are left out.", "These are the figures of the magnetic order that is given, and can change much with that order.", "The remaining notes are on the crystal's structure and ground state.", "r²SCAN puts the magnetic metals Cr, Fe and Co too low in energy beside many of their compounds, so one that has been made can seem unstable, most of all where that element is among its competing phases."], "caution": "The crystal's structure or ground state is in some doubt; see the notes after the results.", "structure": {"cell": {"a": 3.983, "b": 15.227, "c": 6.796}, "sites": [["Ca", "8c", 0, 0.1292, 0], ["Co", "4a", 0, 0, 0.3336], ["Si", "4a", 0, 0, 0.6676]], "relaxed_in": "r²SCAN+rVV10", "starting_structure": "a calculated one from the Alexandria database"}, "values": {"plasma_frequency_eV": 2.8, "rms_fermi_velocity_1e5_m_per_s": 3.23, "resistivity_times_mean_free_path_1e-16_ohm_m2": 22.3, "lowest_plasma_frequency_eV": 1.29, "highest_plasma_frequency_eV": 3.56, "resistivity_times_mean_free_path_along_best_axis_1e-16_ohm_m2": 14.2, "resistivity_times_mean_free_path_along_worst_axis_1e-16_ohm_m2": 78.8}, "ground_state": {"method": "r²SCAN+rVV10", "program": "dft", "energy_above_hull_meV_per_atom": 161, "magnetic_order": "antiferromagnetic"}, "notes_on_the_results": {"notes": ["The plasma frequency is 3.56 eV along a, 3.05 along c and 1.29 along b, with a root mean square of 2.80. On their own k-mesh, these sums have 0.74 states per eV and atom at the Fermi level.", "The resistivity times λ is 14.2 × 10⁻¹⁶ Ω m² along a, 19.5 along c and 78.8 along b, with a harmonic mean of 22.3.", "The remaining notes are on the crystal's structure and ground state.", "Only some starts reach its moments, and DFT often gives such a metal moments that the real one lacks, so this one's may not be real.", "In its magnetic order, a distortion shifts atoms by up to 0.02 Å, which is averaged out in the structure that is given."]}, "run_times": {"this_property": ["r²SCAN+rVV10 single point with band energies, 5 runs (16 atoms, 640 k-points, spin-polarised): from 84 s (bands at 47 k-points) to 7.6 min (bands at 320 k-points) on 16 vCPUs, summing to 21 min.", "BoltzTraP2, band interpolation and Boltzmann transport, 3 runs (16 atoms, 24 bands): from 4 s (47 irreducible k-points) to 5 s (120 irreducible k-points) on 4 vCPUs (AMD EPYC), summing to 13 s.", "Together these used 5.5 vCPU-hours."]}}